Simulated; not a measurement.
{"formula": "Hf3O3N2", "space_group": "Cm", "property": "point defect", "of": {"defect": "S on N's site", "site": ["N", "2a", 0.8168, 0, 0.0552]}, "method": {"name": "DD-RSH-CAM supercell at one k-point, with the atoms held where r²SCAN left them after a search in PBEsol, and corrected for its size", "program": "VASP 6.6.1, with our DFT code for the band gap and the permittivities, and pydefect 0.10.1 for the correction", "known_error": "Seventeen donors' levels were 0.19 eV from measured ones on average, but the six deeper than 0.1 eV were 0.4 off and the worst 1.7."}, "notes": ["Only the nearest neighbours are listed, so longer bonds may be left out.", "The remaining notes are on the crystal's structure and ground state.", "The gap in r²SCAN is typically 20 to 30% too narrow, by our tests."], "caution": "Some of these results are doubtful; see the notes after them.", "values": {"host_band_gap_eV": 5.36, "stable_charges": [1, -1, -2, -3], "further_charges_may_be_stable": true, "transition_levels": [{"charges": "+1/-1", "above_valence_band_eV": 4.52, "below_conduction_band_eV": 0.84}, {"charges": "-1/-2", "above_valence_band_eV": 4.75, "below_conduction_band_eV": 0.61}, {"charges": "-2/-3", "above_valence_band_eV": 5.13, "below_conduction_band_eV": 0.23}]}, "structure": {"cell": {"a": 10.568, "b": 3.988, "c": 10.609, "beta": 90.64}, "sites": [["Hf", "2a", 0, 0, 0], ["Hf", "2a", 0.0063, 0, 0.3844], ["Hf", "2a", 0.055, 0, 0.6908], ["Hf", "2a", 0.6798, 0, 0.1912], ["Hf", "2a", 0.7188, 0, 0.4992], ["Hf", "2a", 0.7263, 0, 0.8844], ["O", "2a", 0.1095, 0, 0.1823], ["O", "2a", 0.5532, 0, 0.0202], ["O", "2a", 0.6149, 0, 0.6883], ["O", "2a", 0.8179, 0, 0.3276], ["O", "2a", 0.9054, 0, 0.8198], ["O", "2a", 0.9073, 0, 0.5551], ["N", "2a", 0.1588, 0, 0.8652], ["N", "2a", 0.1623, 0, 0.5205], ["N", "2a", 0.5637, 0, 0.3606], ["N", "2a", 0.8168, 0, 0.0552]], "relaxed_in": "r²SCAN", "starting_structure": "a calculated one from the Alexandria database"}, "ground_state": {"method": "r²SCAN", "program": "our DFT code", "energy_above_hull_meV_per_atom": 58, "magnetic_order": "none"}, "notes_on_the_results": {"notes": ["Charges from +1 to −3 were calculated, in a supercell of 80 atoms whose images lie 10.6 Å apart. There, at one mean-value k-point, away from Γ, VASP relaxed 26 defect structures with PBEsol, and then, with r²SCAN, the best at each charge that the defect held. A relaxation stops, often at its first step in the second functional, once it is predicted to gain under 4 meV more in the first or 8 meV in the second, and that gain is counted. One that runs out of steps may have up to 50 meV left. The size correction (after Kumagai and Oba) uses a static permittivity of 13 to 22 by axis. Of three sites it is on the one that is lowest at a charge of +1, by 0.55 and 1.00 eV in PBEsol. Its other charges were started only there, and on another site its levels may differ. Of the four sites that N has, only three were calculated.", "VASP then ran DD-RSH-CAM on six of the defect's structures and on the perfect cell, with the atoms held. Those are the states that were stable in r²SCAN or might become so, and the hybrid hasn't tested any other charge. The valence-band top is the perfect cell's highest level, moved by r²SCAN's step from its k-point to the true top, and the gap of 5.4 eV is DD-RSH-CAM's by our DFT code. These values leave out spin–orbit coupling, which narrows the ground state's gap by 0.02 eV. DD-RSH-CAM's share of exact exchange falls from 100% at short range to 20% at long range, which is the inverse of the crystal's electronic permittivity, and is half way between at 0.3 Å. Where a band edge is made of d levels whose shell isn't full, DD-RSH-CAM's gap can be far too wide: by 1 to 3 eV in the monoxides from MnO to NiO (Liu et al., 2020, J. Phys.: Condens. Matter 32, 015502). In our tests it is 0.7 eV too wide in TiO₂, whose shell is empty, and in LiCoO₂, whose cobalt has no moment, it is 6.5 eV where HSE06 gives 4.2.", "As the Fermi level rises through the gap, the defect's charge goes from +1 to −1, then −2, then −3. (+1/−1) lies 4.52 eV above the valence-band top and 0.84 eV below the conduction-band bottom. It takes more than one electron at once, but there the charge 0 lies 0.01 eV higher, so near that a negative U isn't shown. (−1/−2) lies 4.75 eV above the valence-band top and 0.61 eV below the conduction-band bottom. (−2/−3) lies 5.13 eV above the valence-band top and 0.23 eV below the conduction-band bottom.", "Counting from the valence-band top, the study from r²SCAN's energies, in HSE06's gap of 4.5 eV, has (+1/0) at 3.80 eV; (0/−1) at 3.96 eV; (−1/−2) at 4.19 eV; (−2/−3) at 4.54 eV. That puts (+1/0) 0.75 eV, (0/−1) 0.59 eV, (−1/−2) 0.36 eV and (−2/−3) 0.01 eV below HSE06's conduction-band bottom. That study's energy at a charge of 0 isn't plain r²SCAN's, whose self-interaction tends to spread a carrier. The trapped electron's energy is taken from its orbital, as calculated in the same structure without that carrier.", "At a charge of +1, it has 3 Hf at 2.41 to 2.51 Å and 3 O at 2.88 to 2.93 Å, where N had 3 Hf at 2.03 to 2.06 Å and 2 O at 2.68 to 2.89 Å, and lies 0.8 Å off the site. At a charge of −1, it has 3 Hf at 2.45 to 2.74 Å and 2 O at 2.72 to 2.82 Å, where N had 3 Hf at 2.03 to 2.06 Å, and lies 1.5 Å off the site. At a charge of −2, with one unpaired electron and 85% of the atoms' spin on three Hf, it has 3 Hf at 2.41 to 2.68 Å and 2 O at 2.73 to 2.84 Å, where N had 3 Hf at 2.03 to 2.06 Å, and lies 1.5 Å off the site. At a charge of −3, it has 3 Hf at 2.38 to 2.67 Å and 2 O at 2.73 to 2.87 Å, where N had 3 Hf at 2.03 to 2.06 Å, and lies 1.5 Å off the site.", "With self-interaction taken out, the study in r²SCAN traps an electron 0.75 eV from the conduction-band bottom, at a charge of 0. Methods can differ by half an eV or more on such a carrier, even on one structure.", "That near the conduction-band bottom, and at so high a charge, (−2/−3) may not lie in the gap at all, given the error of the correction for the cell's size.", "In r²SCAN another spin lay about as low at a charge of −1. The hybrid wasn't run with that spin, so such a charge may be more stable than it seems here.", "The remaining notes are on the crystal's structure and ground state.", "The crystal lies 58 meV per atom above another structure of this formula, one from our own calculations in space group Cmc2_1."]}, "run_times": {"this_property": ["Our DFT code, r²SCAN DFPT permittivity and Born charges with their ground state (16 atoms, 48 k-points, further k-points of its own for the field's response): 47 s on 16 vCPUs (Intel Xeon).", "Our DFT code, RPA@r²SCAN dielectric matrix at one q-point with its ground state (16 atoms, 3 k-points, 933 empty bands, 150 eV screening cutoff): 44 s on 16 vCPUs (Intel Xeon).", "Our DFT code, DD-RSH-CAM single point (16 atoms, 24 k-points): 2.1 min on 16 vCPUs (Intel Xeon).", "Our DFT code, DD-RSH-CAM's screened stand-in single point with band energies (16 atoms, 24 k-points, bands at 5 k-points): 2.2 min on 16 vCPUs (Intel Xeon).", "Our DFT code, r²SCAN single point (16 atoms, 48 k-points): 26 s on 4 vCPUs (Intel Xeon).", "Our DFT code, HSE06 single point with band energies (16 atoms, 24 k-points, bands at 5 k-points): 3.0 min on 16 vCPUs (Intel Xeon).", "Our DFT code, r²SCAN single point with band energies (16 atoms, 96 k-points, bands at 4 k-points): 47 s on 4 vCPUs (Intel Xeon).", "Our DFT code, r²SCAN DFPT Γ-point phonons, permittivity and Born charges with their ground state (16 atoms, 48 k-points, further k-points of its own for the field's response): 94 s on 16 vCPUs (Intel Xeon).", "pydefect, finite-size charge corrections, 39 runs: 1 to 3 s each on 4 vCPUs, summing to 88 s.", "Its runs, timed or not, include those on the perfect crystal, and the semilocal search for the defect's structures."]}}